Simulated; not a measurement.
{"formula": "K2VBr2F4", "space_group": "Fmmm", "property": "refractive index and optical absorption", "method": {"name": "r²SCAN+U by independent particles, moved to HSE06's gap, without excitons, local fields, phonons or spin–orbit coupling", "program": "dft", "known_error": "We have no test on magnets, and in our tests on 54 other crystals with direct gaps over 1.2 eV, it missed the refractive index measured below the gap by 3% on average."}, "notes": ["The onsets share the error of HSE06's gap. In our tests on 44 magnetic insulators of 3d metals, HSE06 missed the measured gap, mostly an edge of absorption, by 0.7 eV on average, and was usually too wide.", "Coordinates of k are in the reciprocal axes of the conventional cell.", "The remaining notes are on the crystal's structure and ground state.", "In our tests on five chlorides and bromides, the gap in r²SCAN with a U was up to 1.5 eV too narrow. We have tested no fluoride, whose gap may be several eV too narrow.", "r²SCAN+U can choose the wrong magnetic order, or give one to a crystal that really has none.", "A U can give moments to a compound with one d electron that really has none, as it does the metal SrVO₃, and VO₂, whose ions really pair."], "caution": "Some of these results are doubtful; see the notes after them.", "structure": {"cell": {"a": 8.78, "b": 9.564, "c": 9.583}, "sites": [["K", "8f", 0.25, 0.25, 0.25], ["V", "4a", 0, 0, 0], ["Br", "8g", 0.2887, 0, 0], ["F", "16m", 0, 0.1328, 0.1372]], "relaxed_in": "r²SCAN+U (U = 1 eV on V)", "starting_structure": "a calculated one, made by putting other elements into a structure from the Materials Project or the Crystallography Open Database and relaxing it with the learned potential PET-OMat"}, "values": {"refractive_index_at_long_wavelengths": 1.66, "electronic_permittivity": 2.75, "refractive_index_at_589_nm": 1.7, "refractive_index_at_589_nm_by_polarisation": {"along a": 1.88, "along b": 1.6, "along c": 1.6}, "birefringence_at_long_wavelengths": 0.224, "birefringence_at_589_nm": 0.282, "abbe_number": 19, "onset_of_direct_absorption_at_1_per_μm_eV": 3.72, "onset_above_band_gap_eV": 0.9, "onset_of_direct_absorption_at_10_per_μm_eV": 3.83, "direct_absorption_at_589_nm_per_μm": 0, "efficiency_of_an_ideal_solar_cell_0.5_μm_thick_by_direct_absorption_percent": 1.0}, "ground_state": {"method": "r²SCAN+U", "program": "dft", "energy_above_hull_meV_per_atom": 8, "magnetic_order": "ferromagnetic", "kind_of_order_is_decided_in_this_method": false}, "notes_on_the_results": {"notes": ["Every transition is moved up by 1.47 eV, which makes the least direct gap 2.90 eV, as in HSE06. The band gap in HSE06 is 2.82 eV, and without phonons nothing is absorbed between the two.", "The transition across r²SCAN+U's least direct gap, at the zone-boundary point k = (0, 1, 0), is forbidden or nearly so: its Kane energy 2|p|²/m is under 0.01 eV. The first transition at that point whose mean Kane energy is 1 eV or more lies 2.48 eV higher.", "Direct absorption that is under 1 per μm, but can still matter in a thick piece, begins at the least direct gap of 2.90 eV.", "Some polarisation reaches 1 per μm at 3.61 eV, and at 4.14 eV all of them do, a spread of 0.53 eV. By axis, it is first reached at 3.73 eV along a, 4.14 eV along b and 3.61 eV along c.", "Up to 10 eV, the mean ε₂, smoothed by 0.1 eV, has 7 peaks, of which the lowest in energy and the most prominent are 1.4 at 3.9 eV, 3.6 at 5.6 eV, 2.5 at 6.4 eV and 2.0 at 9.1 eV.", "Sunlight (AM1.5G) offers 3.0 mA/cm² above the band gap of 2.82 eV, of which a film 500 nm thick on a mirror, with no reflection at its front, absorbs 0.4 by direct transitions. With only the radiative loss of a perfect absorber with that gap, a film's efficiency would be 1.0%. That is as uncertain as the absorption near the edge.", "The shift exceeds the gap that it corrects, so the strength of the absorption near the edge is uncertain. Where that absorption is strong, the index is uncertain too, even at long wavelengths. In a magnet one shift for all transitions is crude, and those within an ion's own shell, which colour many such crystals, are missing.", "The remaining notes are on the crystal's structure and ground state.", "The crystal's structure is within 0.1 Å of space group I4/mmm.", "The magnetic order is undecided, since the lowest states are too close to rank with confidence.", "The gap depends on the order: in r²SCAN+U and on the same k-points, another state, with opposed spins and no net moment, has a gap that is 0.08 eV wider."]}, "run_times": {"this_property": ["HSE06 single point with band energies (9 atoms, 45 k-points, bands at 4 k-points, spin-polarised): 16 s on 16 vCPUs (AMD EPYC).", "r²SCAN+U single point with independent-particle optics (9 atoms, 6×6×6 k-mesh, 81 bands, k·p interpolation between the k-points, spin-polarised): 60 s on 4 vCPUs (AMD EPYC).", "r²SCAN+U single point with independent-particle optics (9 atoms, 6×6×6 k-mesh, 1 k-point for the optics, 19 empty bands, spin-polarised): 31 s on 4 vCPUs (AMD EPYC).", "Together these used 10 vCPU-minutes."]}}